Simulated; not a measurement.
{"formula": "Mg3Rh2Au", "space_group": "P4/mmm", "property": "Bader charges", "method": {"name": "r²SCAN, with Bader's analysis of the density", "program": "our DFT code", "known_error": "In our tests on over 100 crystals, our DFT code's and VASP's mean charges of an element differed by 0.01 e in the median, and by about 0.3 e at most, in perchlorates, where our DFT code's match a calculation with all the electrons."}, "notes": ["A Bader charge is not an oxidation state: in a salt it's usually smaller, and in an alloy it also counts how the atoms share the space.", "Our own script averages the atoms' charges, and gives any maximum of the density on a bond between two like atoms of a non-metal or metalloid to those atoms.", "Electrons between the atoms, as in an electride, count as an atom's unless the density has a maximum there.", "The values leave out spin–orbit coupling."], "values": {"mean_charges_e": {"Mg": 1.59, "Rh": -1.68, "Au": -1.43}, "mean_basin_volumes_Å3": {"Mg": 5.3, "Rh": 25.2, "Au": 26.9}}, "structure": {"cell": {"a": 3.186, "c": 9.181}, "sites": [["Mg", "1a", 0, 0, 0], ["Mg", "2g", 0, 0, 0.318], ["Rh", "2h", 0.5, 0.5, 0.1646], ["Au", "1d", 0.5, 0.5, 0.5]], "relaxed_in": "r²SCAN", "starting_structure": "a calculated one from the Open Quantum Materials Database"}, "ground_state": {"method": "r²SCAN", "program": "our DFT code", "energy_above_hull_meV_per_atom": 20, "magnetic_order": "none"}, "notes_on_the_results": {"notes": ["The remaining notes are on the crystal's structure and ground state.", "The crystal lies 20 meV per atom above another structure of this formula, one from Alexandria in space group Cmmm."]}, "run_times": {"this_property": ["Our DFT code, r²SCAN single point with Bader charges (6 atoms, 968 k-points): 13 s on 4 vCPUs (AMD EPYC)."]}}